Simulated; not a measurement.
{"material": "amorphous Al₃₁Ti₂₄B₂₃Si₂₂ oxide", "nominal_atomic_percent": {"Al": 11.36, "B": 8.42, "O": 63.37, "Si": 8.06, "Ti": 8.79}, "how_its_cells_were_made": "The learned potential PET-MAD-S 1.6 cooled 6 melts of about 100 atoms (starting temperature 3600 to 4200 K) at 99 to 120 K/ps, with its pressure corrected to DFT's, to 45% of their starting temperature, and then to 300 K in a few ps. VASP, in r²SCAN+rVV10 without spin, then relaxed each glass's atoms and volume at 0 K. Springs kept the hot anions from pairing. So fast a quench leaves more disorder than a real glass has, and the composition may really crystallise or unmix.", "cell": "Number 3 of 6. One cell's values scatter about the glass's.", "atoms_in_the_cell": {"Al": 11, "B": 9, "O": 64, "Si": 8, "Ti": 9}, "structure": {"method": "A learned potential's quench, last relaxed in r²SCAN+rVV10 by our DFT code.", "cubic_cell_side_angstrom": 11.015, "positions_angstrom": {"Al": [[10.16, 10.29, 2.67], [8.44, 7.73, 9.28], [7.86, 5.76, 3.53], [2.02, 0.14, 9.26], [6.7, 10.08, 8.34], [0.56, 0.38, 6.3], [0.8, 8.89, 4.65], [7.42, 6.85, 6.41], [6.44, 4.31, 8.22], [2.13, 8.74, 7.35], [4.24, 4.8, 9.57]], "B": [[8.64, 3.06, 2.66], [4.94, 8.39, 6.68], [9.88, 7.06, 5.1], [8.5, 0.14, 6.22], [5.93, 4.94, 5.56], [0.45, 3.2, 5.01], [1.49, 4.18, 3.22], [6.08, 8.55, 10.74], [8.96, 3.54, 8.01]], "O": [[10.2, 8.99, 1.53], [8.07, 10.63, 0.46], [5.3, 9.49, 7.48], [9.69, 8.44, 10.23], [2.41, 0.4, 5.61], [7.95, 10.48, 7.27], [8.19, 6.87, 2.22], [2.15, 8.05, 4.09], [5.98, 5.54, 9.46], [0.48, 3.85, 6.19], [9.96, 2.63, 8.12], [8.26, 6.42, 10.5], [5.71, 1.95, 0.2], [10.45, 0.43, 1.33], [1.64, 4.76, 1.98], [4.98, 3.44, 8.69], [4.05, 4.33, 0.2], [8.46, 4.17, 3.37], [3.3, 1.19, 9.84], [0.5, 5.36, 8.29], [10.74, 6.4, 5.94], [8.42, 7.4, 7.65], [0.61, 1.84, 4.99], [5.48, 9.62, 0.28], [7.58, 0.71, 5.27], [3.59, 8.35, 6.44], [9.66, 0.36, 9.54], [1.54, 7.71, 8.56], [3.96, 6.26, 3.33], [0.3, 3.93, 3.82], [6.15, 11.01, 2.84], [2.39, 7.33, 1.6], [0.96, 10.3, 10.35], [5.02, 3.36, 2.81], [10.29, 8.1, 4.37], [7.84, 1.93, 2.85], [2.6, 3.82, 3.96], [1.4, 1.92, 2.34], [0.64, 10.41, 3.66], [3.15, 5.63, 8.59], [3.47, 0.29, 3.03], [8.65, 10.43, 3.37], [6.3, 5.42, 4.34], [0.89, 9.49, 6.3], [9.83, 0.31, 6.1], [5.88, 7.58, 6.17], [6.7, 5.18, 6.7], [0.36, 2.2, 10.33], [9.23, 4.66, 7.26], [10.83, 6.39, 1.37], [8.53, 6.62, 5.0], [6.24, 0.31, 9.48], [4.9, 10.39, 5.02], [5.93, 7.32, 0.29], [4.72, 1.12, 7.43], [9.6, 3.0, 1.67], [0.82, 0.9, 8.08], [6.91, 8.7, 9.58], [7.77, 3.34, 8.59], [6.71, 4.77, 0.9], [4.77, 4.27, 5.67], [4.36, 8.85, 2.85], [2.81, 10.2, 8.05], [1.56, 5.9, 10.59]], "Si": [[6.75, 5.98, 10.88], [1.41, 6.13, 1.14], [1.69, 6.19, 9.0], [10.63, 1.53, 9.03], [10.76, 5.09, 6.91], [3.23, 7.67, 2.98], [4.72, 10.33, 3.43], [7.56, 0.54, 3.66]], "Ti": [[6.49, 0.14, 0.45], [4.24, 4.58, 3.91], [4.88, 1.6, 9.21], [9.43, 7.4, 1.03], [1.89, 0.85, 3.73], [3.96, 10.79, 6.56], [10.25, 10.15, 10.8], [0.04, 2.11, 1.13], [5.35, 3.5, 1.07]]}}, "density": {"method": "The volume that VASP's r²SCAN+rVV10 gave after the learned potential's quench.", "known_error": "It was 4% from the measured density (root mean square) in 45 oxide glasses and dense films.", "g_per_cm3": 2.58}, "thermal_conductivity": {"method": "Calculated by the harmonic theory of Allen and Feldman, in r²SCAN+rVV10 without spin, by our plane-wave PAW DFT code. That relaxed the cell's atoms again at its volume, to 0.003 eV/Å, and found its force constants by perturbation theory, at 500 eV and Γ. They were interpolated to 4×4×4 wavevectors, with the long-ranged forces of the Born charges. A mode's diffusivity sums its couplings to the others by the heat flux, and we gave that sum's delta function a Gaussian's standard deviation of 1.5 meV, which is four spacings of the lower half of the modes. The modes have Bose–Einstein statistics, and the structure is frozen at every temperature. Anharmonicity, the long free paths of sound waves, any electrons' heat and a film's interfaces are left out.", "known_error": "It usually reads low, and it failed its check on films. For about 55 bulk oxide glasses at room temperature, it gave a median 0.8 of the measured value, and 0.65 to 1.1 for eight in ten. About a quarter of those were measured as diffusivities, which we multiplied by our own heat capacities. For 19 oxide and nitride films the median was 0.8 too, but that range was 0.5 to 1.6, and it predicted the changes between one laboratory's films no better than assuming none. In–Zn and In–Ga–Zn oxides read 0.45 to 0.75, and no oxide of Hf or Zr could be checked. Other temperatures are nearly unchecked, and the cold values can be much lower still, as Si₃N₄'s was at 100 K.", "at_300_k_w_per_m_k": 0.807, "along_x_y_and_z_at_300_k_w_per_m_k": [0.826, 0.782, 0.813], "by_temperature_w_per_m_k": {"100 K": 0.403, "150 K": 0.557, "200 K": 0.667, "250 K": 0.747, "300 K": 0.807, "400 K": 0.889, "500 K": 0.939, "600 K": 0.972}}, "dielectric_response": {"method": "Perturbation theory in r²SCAN+rVV10 by our DFT code, on a shifted 2×2×2 mesh, with the ions' part from the harmonic modes at Γ. One soft mode can dominate that part in a cell.", "known_error": "These weren't themselves checked against measurements. In 356 oxide cells both constants were a median 2% above those of a method in VASP, whose static constant erred by about 25% against measured oxides. That one was 1.6 to 1.8 times too high for five of nine films with much La or Zr, and only 0.4 to 0.6 of the four highest measured constants, those of Nb₂O₅, SrTa₂O₆, LaLuO₃ and a bismuth borate.", "electronic_dielectric_constant": 2.8, "static_dielectric_constant": 6.88, "mean_born_charges_e": {"Al": 2.83, "B": 2.27, "O": -1.82, "Si": 3.51, "Ti": 4.12}}, "run_times": ["r²SCAN+rVV10 relaxation, perturbation theory with a field and Allen–Feldman sums in our DFT code (101 atoms): 462 s on 16 vCPUs (AMD EPYC)."]}